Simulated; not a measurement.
{"conductor": "RuAl (CsCl type)", "boundary": "Σ13 (320)[001] symmetric tilt boundary", "disorientation_deg": 22.6, "series": ["The resistance of grain boundaries in RuAl (CsCl type): symmetric tilt about [001]", "The resistance of the Σ13 (320)[001] symmetric tilt boundary in cubic conductors"], "method": "Landauer transmission at zero bias between two semi-infinite perfect crystals, from plane-wave PAW DFT in our DFT code, in r²SCAN, PBEsol and LDA, all on one structure. The junction's potential comes from a slab of 262 atoms, with about 15 Å or more of each crystal, k-points that span 38 Å or more, a Gaussian smearing of 0.1 eV and no search for lower electronic states. The program then solved that slab again with Fermi–Dirac occupations at 300 K, on k-points that it chose for an error of 1% in the resistance (100 inequivalent ones in r²SCAN, where the table of runs counts the first run's). Each crystal's potential comes from a bulk run of its own. The plane waves fade out smoothly around 450 eV in r²SCAN, 360 eV in PBEsol and 450 eV in LDA. The conductance per area, G, is averaged over the electrons' energies at 300 K, with the atoms at rest, and is summed over 220 inequivalent k-points in r²SCAN, which the program refined. With G₁ and G₂ the perfect crystals' ballistic conductances, the specific resistance is 1/G − (1/G₁ + 1/G₂)/2, a formula that takes the arriving electrons' directions to be randomised. G is both spins' sum, as if they mixed freely in the crystals. 1 fΩ m² is 10⁻¹⁵ Ω m².", "structure_found_by": "The clean boundary is flat, ordered and at 0 K. 1,503 trials on interatomic potentials, ranked by the learned potential PET-MAD, proposed its forms, at the crystal's own composition. r²SCAN relaxed the best in a periodic bicrystal, whose boundaries are about 12 Å apart, and this is the lowest that ended soundly, or the simplest that ties with it. It was then set between two perfect crystals at r²SCAN's lattice, which were held at the offset of that bicrystal's grains, and r²SCAN relaxed the 25 Å between them again, in a slab with about 7 Å or more of each.", "tests": "On 15 ordered grain boundaries in 11 conductors, 25 Å of each crystal in the slab changed the resistance by at most 0.5%. Relaxing a region about 10 Å thicker around each of those boundaries changed its resistance by at most 2%. As a second code, SIESTA with TBtrans repeated 200 of our smaller ordered boundaries in PBEsol, on the same structures and by the same formula. Of those, 95 had a guest, and 183 were drawn at random. It gave no result on 2 more. Our DFT code's whole resistance differed from SIESTA's by a median 1.3%, and by at most 20%.", "lab_check": "We found no usable measurement of the resistance of a boundary or fault in such a compound. On elemental metals' clean boundaries this method missed its lab check, as in earlier studies, since real polycrystals resisted up to several times as much.", "doubts": ["Some of these results are doubtful; see the notes after them."], "results": {"r²SCAN": {"specific_resistance_fOhm_m2": 1.06, "conductance_per_fOhm_m2": 0.5569, "perfect_crystal's_ballistic_conductance_per_fOhm_m2": 1.35, "percent_of_channels_reflected": 58.9, "specific_resistance_by_spin_fOhm_m2": {"up": 2.18, "down": 2.05}, "program's_estimate_of_the_k_sum's_error_in_the_conductance_percent": 0.9}, "PBEsol": {"specific_resistance_fOhm_m2": 1.03, "conductance_per_fOhm_m2": 0.567, "perfect_crystal's_ballistic_conductance_per_fOhm_m2": 1.36, "percent_of_channels_reflected": 58.2, "specific_resistance_by_spin_fOhm_m2": {"up": 2.05, "down": 2.05}, "program's_estimate_of_the_k_sum's_error_in_the_conductance_percent": 0.9}, "LDA": {"specific_resistance_fOhm_m2": 1.02, "conductance_per_fOhm_m2": 0.5692, "perfect_crystal's_ballistic_conductance_per_fOhm_m2": 1.36, "percent_of_channels_reflected": 58.1, "specific_resistance_by_spin_fOhm_m2": {"up": 2.04, "down": 2.04}, "program's_estimate_of_the_k_sum's_error_in_the_conductance_percent": 0.9}}, "range_across_methods_as_percent_of_their_mean": 3.6, "resistivity_that_one_such_boundary_across_a_line_every_10_nm_would_add_uOhm_cm": {"r²SCAN": 10.6, "PBEsol": 10.3, "LDA": 10.2}, "copper_calculated_likewise": {"boundary": "Σ5 (210)[001] symmetric tilt boundary", "specific_resistance_fOhm_m2": {"r²SCAN": 0.142, "PBEsol": 0.14, "LAK": 0.146}, "this_boundary's_over_that": {"r²SCAN": 7.5, "PBEsol": 7.4}}, "the_boundary": {"about": "In r²SCAN, for the clean boundary in the periodic bicrystal. A bond joins unlike atoms within 3.23 Å. An atom is disturbed if its neighbours lie, as a root mean square, over a tenth of the shortest bond from their places in either grain. The grains are distorted even in their middles, so the bicrystal's two boundaries interact. ", "lattice_constants_A": [2.983, 2.983, 2.983], "energy_J_m2": 1.554, "excess_volume_A3_per_A2": 0.25, "repeat's_area_A2": 64.2, "the_boundary's_plane_is": "no mirror or glide plane", "disturbed_atoms_per_nm2": 35.8, "net_bonds_missing_per_nm2": 9.4, "shortest_distances_A": {"bicrystal": {"Al–Al": 2.63, "Al–Ru": 2.4, "Ru–Ru": 2.57}, "bulk": {"Al–Al": 2.98, "Al–Ru": 2.58, "Ru–Ru": 2.98}}}, "its_electrons": {"method": "r²SCAN", "percent_reflected_at_0.15_eV_below_the_Fermi_level_at_it_and_0.15_eV_above": [58, 59, 59], "least_and_most_moment_muB": {"Ru": [-0.01, 0.77], "Al": [0.0, 0.0]}}, "structure": {"repeat_in_the_plane_A": [[5.9661, 0.0, 0.0], [0.0, 10.7555, 0.0]], "lower_crystal": {"fills_the_heights_below_A": -0.131, "vectors_A": [[2.983, 0.0, 0.0], [0.0, 10.7555, 0.0], [0.0, 4.1367, 0.8273]], "atoms_A": [["Ru", 1.492, 4.632, 4.212], ["Al", 2.983, 4.218, 6.281]]}, "atoms_between_A": [["Ru", 1.492, 5.458, 0.067], ["Ru", 4.474, 5.458, 0.067], ["Al", 2.983, 7.52, 0.499], ["Al", 0.0, 7.52, 0.499], ["Ru", 1.492, 9.583, 0.907], ["Ru", 4.475, 9.583, 0.907], ["Al", 2.983, 0.906, 1.308], ["Al", 0.0, 0.905, 1.308], ["Ru", 1.491, 2.976, 1.717], ["Ru", 4.475, 2.976, 1.717], ["Al", 2.983, 5.046, 2.125], ["Al", 0.0, 5.047, 2.124], ["Ru", 1.491, 7.109, 2.578], ["Ru", 4.475, 7.109, 2.578], ["Al", 2.983, 9.171, 2.988], ["Al", 0.0, 9.171, 2.989], ["Ru", 1.492, 0.487, 3.368], ["Ru", 4.474, 0.487, 3.368], ["Al", 2.983, 2.569, 3.764], ["Al", 0.0, 2.568, 3.765], ["Ru", 1.49, 4.65, 4.187], ["Ru", 4.476, 4.65, 4.187], ["Al", 2.983, 6.688, 4.681], ["Al", 0.0, 6.689, 4.685], ["Ru", 1.492, 8.744, 5.071], ["Ru", 4.474, 8.744, 5.071], ["Al", 2.983, 0.07, 5.422], ["Al", 0.0, 0.07, 5.422], ["Ru", 1.491, 2.152, 5.804], ["Ru", 4.475, 2.152, 5.804], ["Al", 2.983, 4.221, 6.217], ["Al", 0.0, 4.222, 6.224], ["Ru", 1.495, 6.264, 6.788], ["Ru", 4.472, 6.264, 6.788], ["Al", 0.0, 8.301, 7.187], ["Al", 2.983, 8.303, 7.191], ["Ru", 4.474, 10.387, 7.472], ["Ru", 1.492, 10.387, 7.472], ["Al", 2.983, 1.751, 7.793], ["Al", 0.0, 1.752, 7.796], ["Ru", 1.499, 3.848, 8.285], ["Ru", 4.467, 3.848, 8.285], ["Al", 0.0, 5.842, 8.967], ["Al", 2.983, 5.843, 8.993], ["Ru", 4.477, 7.849, 9.338], ["Ru", 1.489, 7.849, 9.338], ["Al", 0.0, 9.936, 9.478], ["Al", 2.983, 9.937, 9.482], ["Ru", 4.47, 1.337, 9.809], ["Ru", 1.496, 1.337, 9.809], ["Al", 0.0, 3.394, 10.178], ["Al", 2.983, 3.397, 10.226], ["Ru", 4.481, 5.239, 11.232], ["Ru", 1.485, 5.239, 11.232], ["Al", 2.983, 7.39, 11.545], ["Al", 0.0, 7.383, 11.568], ["Ru", 1.497, 9.547, 11.575], ["Ru", 4.469, 9.547, 11.575], ["Al", 0.0, 0.76, 11.585], ["Al", 2.983, 0.806, 11.61], ["Ru", 2.983, 3.382, 12.762], ["Al", 0.0, 3.481, 12.798], ["Ru", 1.462, 1.32, 13.387], ["Ru", 4.504, 1.32, 13.387], ["Al", 2.983, 9.868, 13.664], ["Al", 0.0, 9.83, 13.664], ["Ru", 4.473, 7.743, 13.769], ["Ru", 1.493, 7.743, 13.769], ["Al", 2.983, 5.755, 14.129], ["Al", 0.0, 5.785, 14.279], ["Ru", 1.504, 3.733, 14.812], ["Ru", 4.462, 3.733, 14.812], ["Al", 2.983, 1.607, 15.384], ["Al", 0.0, 1.622, 15.402], ["Ru", 1.495, 10.261, 15.672], ["Ru", 4.471, 10.261, 15.672], ["Al", 2.983, 8.165, 15.937], ["Al", 0.0, 8.164, 15.95], ["Ru", 4.464, 6.118, 16.366], ["Ru", 1.502, 6.118, 16.366], ["Al", 2.983, 4.09, 16.93], ["Al", 0.0, 4.098, 16.955], ["Ru", 1.496, 2.03, 17.353], ["Ru", 4.471, 2.03, 17.353], ["Al", 0.0, 10.693, 17.726], ["Al", 2.983, 10.691, 17.733], ["Ru", 4.474, 8.606, 18.066], ["Ru", 1.492, 8.606, 18.066], ["Al", 2.983, 6.555, 18.473], ["Al", 0.0, 6.556, 18.468], ["Ru", 4.472, 4.514, 18.97], ["Ru", 1.494, 4.514, 18.97], ["Al", 2.983, 2.434, 19.396], ["Al", 0.0, 2.435, 19.392], ["Ru", 4.476, 0.351, 19.781], ["Ru", 1.49, 0.351, 19.781], ["Al", 2.983, 9.036, 20.151], ["Al", 0.0, 9.034, 20.151], ["Ru", 4.475, 6.976, 20.573], ["Ru", 1.492, 6.976, 20.573], ["Al", 2.983, 4.908, 21.028], ["Al", 0.0, 4.908, 21.022], ["Ru", 4.476, 2.836, 21.44], ["Ru", 1.49, 2.836, 21.44], ["Al", 2.983, 0.761, 21.842], ["Al", 0.0, 0.759, 21.842], ["Ru", 4.474, 9.44, 22.239], ["Ru", 1.492, 9.44, 22.239], ["Al", 2.983, 7.373, 22.655], ["Al", 0.0, 7.374, 22.654], ["Ru", 4.476, 5.308, 23.082], ["Ru", 1.49, 5.308, 23.082], ["Al", 2.983, 3.236, 23.497], ["Al", 0.0, 3.235, 23.499], ["Ru", 4.474, 1.158, 23.906], ["Ru", 1.492, 1.158, 23.906], ["Al", 2.983, 9.844, 24.314], ["Al", 0.0, 9.845, 24.314]], "upper_crystal": {"fills_the_heights_above_A": 24.524, "vectors_A": [[-2.983, 0.0, 0.0], [0.0, -10.7555, 0.0], [0.0, -4.1367, 0.8273]], "atoms_A": [["Ru", 4.475, 6.124, 16.457], ["Al", 2.983, 6.537, 18.526]]}}, "notes_on_the_results": {"doubts": ["The bicrystal in which it was searched was distorted even in its grains' middles, so thicker grains may have another form.", "In PBEsol and LDA: the program warned of lost moment."]}, "run_times": ["r²SCAN relaxation between two leads, in our DFT code (186 atoms): 51 s on one H200.", "r²SCAN transmission in our DFT code (262 atoms): 6,714 s on one H200.", "PBEsol transmission in our DFT code (262 atoms): 2,795 s on one H200.", "LDA transmission in our DFT code (262 atoms): 4,493 s on one H200."]}